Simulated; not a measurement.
{"formula": "Cr3PdP4", "space_group": "Pm", "property": "relaxed structure and formation energy", "method": {"name": "r²SCAN", "program": "dft", "known_error": "On magnetic metals in our tests, it missed measured formation enthalpies by 0.08 eV per atom and volumes by 2% on average. Its competing phases and elements may have used any of our builds. Put on one zero, their energies agreed within 0.13 meV per atom in nine of ten, but about one magnetic run in fifty ended in another state."}, "notes": ["A learned potential took the relaxation's first steps, and DFT finished it. No distortion of lower symmetry was looked for, except any that an order of spins or orbitals brings, so the crystal may be unstable against one.", "The hull is built from a list of measured and predicted phases of these elements, in the same method. Most of those were relaxed by a learned potential and then loosely by DFT, which in a few left the potential's cell as it was.", "In our tests the cohesive energies of 22 transition metals missed by 0.4 eV per atom on average, and a compound carries its elements' errors in proportion.", "The states at the Fermi level are averaged over about 0.1 eV.", "A label such as Cr1 counts that element's sites, in the structure's order.", "Our list of phases has no other structure of this formula, so none was compared.", "r²SCAN puts the magnetic metals Cr, Fe and Co too low in energy beside many of their compounds, so one that has been made can seem unstable, most of all where that element is among its competing phases. In our tests, the formation energies of CoSb, Co₂P, Zr₂Co, HfCo₂, FeGe, FeSi and Cr₃Si lay about 0.1 to 0.2 eV per atom above measured ones, but those of Pt's alloys with Cr or Fe (CrPt₃, FePt, FePt₃ and Fe₃Pt) lay about as far below.", "r²SCAN can give a metal moments that are too large, or that the real one lacks, and can choose the wrong order."], "caution": "Some of these results are doubtful; see the notes after them.", "values": {"formation_energy_eV_per_atom": -0.474, "energy_above_hull_meV_per_atom": 80, "cohesive_energy_eV_per_atom": 3.99, "band_gap_eV": 0.0, "states_at_fermi_level_per_eV_per_atom": 0.57, "unenhanced_sommerfeld_coefficient_mJ_per_K2_per_mol_of_atoms": 1.34, "density_g_per_cm3": 5.73, "volume_Å3_per_atom": 14.0, "magnetic_order": "ferrimagnetic", "kind_of_order_is_decided_in_this_method": false, "net_moment_μB_per_formula_unit": 2.95, "dimensions_of_bonding": 3, "is_polar": true, "nearest_neighbours_Å": {"Cr–P": 2.32, "Pd–P": 2.42}, "neighbours": {"Cr1": "6 P (3 at 2.41, 1 at 2.46 and 2 at 2.56 Å), 2 Cr at 2.72 and 2.74 Å and 2 Pd at 3.03 Å [CrP₆ octahedron, angles 78 to 104°]", "Cr2": "6 P at 2.32 to 2.40 Å and 4 Cr (1 at 2.72, 1 at 2.74 and 2 at 2.99 Å) [CrP₆ octahedron, angles 71 to 102°]", "Cr3": "6 P at 2.33 to 2.49 Å, 2 Pd at 2.77 and 2.78 Å and 2 Cr at 2.99 Å [CrP₆ octahedron, angles 68 to 102°]", "Pd": "6 P at 2.42 to 2.60 Å and 4 Cr (1 at 2.77, 1 at 2.78 and 2 at 3.03 Å) [PdP₆ octahedron, angles 72 to 106°]", "P1": "4 Cr (1 at 2.38, 2 at 2.45 and 1 at 2.46 Å), 2 Pd at 2.51 Å and 2 P at 2.75 Å", "P2": "4 Cr (1 at 2.32, 2 at 2.40 and 1 at 2.41 Å) and 2 Pd at 2.53 Å", "P3": "5 Cr (1 at 2.33, 2 at 2.40 and 2 at 2.41 Å) and 1 Pd at 2.60 Å", "P4": "5 Cr (2 at 2.37, 1 at 2.49 and 2 at 2.56 Å), 1 Pd at 2.42 Å and 2 P at 2.75 Å"}, "shortest_distances_of_other_pairs_Å": {"Pd–Pd": 3.44}, "lowest_mixture_of_other_formulas": [{"formula": "CrP", "space_group": "Pnma", "share_of_atoms": 0.75, "formation_energy_eV_per_atom": -0.571, "structure_is_from": "the Materials Project"}, {"formula": "PdP2", "space_group": "C2/c", "share_of_atoms": 0.15, "formation_energy_eV_per_atom": -0.497, "structure_is_from": "the Materials Project"}, {"formula": "Pd3P", "space_group": "Pnma", "share_of_atoms": 0.1, "formation_energy_eV_per_atom": -0.509, "structure_is_from": "the Materials Project"}], "energy_above_that_mixture_meV_per_atom": 80}, "structure": {"cell": {"a": 5.387, "b": 3.445, "c": 6.035, "beta": 90.18}, "sites": [["Cr", "1a", 0, 0, 0], ["Cr", "1a", 0.4983, 0, 0.9256], ["Cr", "1b", 0.5167, 0.5, 0.5219], ["Pd", "1b", 0.0154, 0.5, 0.4125], ["P", "1a", 0.3245, 0, 0.2883], ["P", "1a", 0.7933, 0, 0.6457], ["P", "1b", 0.2199, 0.5, 0.8029], ["P", "1b", 0.686, 0.5, 0.1387]], "relaxed_in": "r²SCAN", "before_relaxation": {"source": "a guess, made by putting other elements into another crystal's structure, and relaxing or resizing it with learned potentials", "space_group": "Pm", "cell": {"a": 5.471, "b": 3.199, "c": 6.144, "beta": 90.02}, "sites": [["Cr", "1a", 0, 0, 0], ["Cr", "1a", 0.4971, 0, 0.9244], ["Cr", "1b", 0.5124, 0.5, 0.5195], ["Pd", "1b", 0.0161, 0.5, 0.4083], ["P", "1a", 0.3317, 0, 0.2799], ["P", "1a", 0.7897, 0, 0.6552], ["P", "1b", 0.2162, 0.5, 0.7902], ["P", "1b", 0.6862, 0.5, 0.1476]]}}, "notes_on_the_results": {"notes": ["Through its 6 P, Cr1 shares faces with 2 Cr, edges with 2 Cr and 4 Pd, and corners with 12 Cr (Cr–P–Cr 123 to 135°). Through its 6 P, Cr2 shares faces with 2 Cr, edges with 6 Cr, and corners with 4 Cr (Cr–P–Cr 126 to 132°) and 8 Pd. Through its 6 P, Cr3 shares faces with 2 Pd, edges with 6 Cr, and corners with 8 Cr (Cr–P–Cr 123 to 135°) and 4 Pd. Through its 6 P, Pd shares faces with 2 Cr, edges with 4 Cr and 2 Pd, and corners with 12 Cr.", "The formation energy is relative to antiferromagnetic bcc Cr, fcc Pd (ferromagnetic in r²SCAN, unlike the real metal; the moments lower that metal by about 10 meV per Pd atom) and black P (measured enthalpies usually start from red P or else from white P, which lies higher).", "The magnetic order is undecided, since the lowest states are too close to rank with confidence.", "Against the structure on which the magnetic orders were first compared, the lowest one's relaxation strains the crystal by up to 1.5% and shifts atoms by up to 0.06 Å."]}, "run_times": {"relaxation_and_ground_state": ["The learned potential PET-OMat, first guess at the structure, which DFT may not use (8 atoms): 17 s on 4 vCPUs (AMD EPYC).", "r²SCAN single point, 2 runs (8 atoms): 13 s (90 k-points, spin-polarised) and 15 s (400 k-points, light settings) on 4 vCPUs (AMD EPYC).", "r²SCAN single point, 42 runs (spin-polarised): from 9 s (8 atoms, 336 k-points, light settings) to 48 s (16 atoms, 192 k-points, light settings) on 16 vCPUs, summing to 14 min.", "r²SCAN relaxation, 8 runs (spin-polarised): from 15 s (8 atoms, 320 k-points, 4 steps) to 58 s (16 atoms, 180 k-points, 7 steps) on 16 vCPUs (AMD EPYC), summing to 4.5 min.", "r²SCAN single point with band energies (8 atoms, 768 k-points, bands at 516 k-points, spin-polarised): 36 s on 16 vCPUs (AMD EPYC).", "Together these used 5.1 vCPU-hours."]}}